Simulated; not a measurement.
{"formula": "PbNi(SeO3)2", "space_group": "Cmc2_1", "property": "electric field gradients and quadrupole couplings", "method": {"name": "r²SCAN+U (U = 2.4 eV on Ni)", "program": "our DFT code", "known_error": "In our tests on 74 crystals, none a known magnet or with a U, 83 quadrupole couplings lay typically 10% from the measured ones, but small ones can be far off, and in four salts with nearly degenerate d orbitals Fe's Mössbauer splittings were mostly 1.6 to 3 times too large."}, "notes": ["The gradients are for atoms at rest. Vzz is the tensor's principal value of largest size. A coupling is the size of eQVzz/h, for the isotope's tabulated quadrupole moment Q (Stone, IAEA, INDC(NDS)-0833, 2021). A site's number counts its element's sites in the structure's order.", "Spin–orbit coupling is left out, which can move the gradients at and beside Pb. In our tests it moved some heavy elements' by next to nothing, and Bi's in Bi₂Se₃ by over half.", "The gradient at Ni is less sure than the known error says. In our repeats of gradients over 0.3 × 10²¹ V/m² that passed our other checks, our DFT code's and VASP's sizes differed by over a quarter at 17 of 48 sites of Ni and 12 of 44 of Ir, against 4% of all others.", "We haven't compared a gradient at Pb with measurement, so the known error doesn't cover it.", "The gradients are those of the magnetic state, whose order, uneven filling of the orbitals or slight distortion can give a site a gradient or an asymmetry that the structure's symmetry forbids. Where it makes a site's atoms differ, the largest is given. An NQR line leaves out the hyperfine field of that order, which would split it.", "The remaining notes are on the crystal's structure and ground state.", "A real form can lie above another if it is made at high pressure or temperature. DFT can also misrank two forms, as r²SCAN puts rutile above anatase, and hcp Co above bcc.", "In our tests on oxides of divalent Mn or Ni, the gap in r²SCAN with a U was mostly too narrow, by up to 1.8 eV.", "With spin–orbit coupling a gap in r²SCAN+U is usually too narrow, so it needn't be nearer the real one than the gap without.", "r²SCAN+U can choose the wrong magnetic order, or give one to a crystal that really has none."], "caution": "The crystal's structure or ground state is in some doubt; see the notes after the results.", "structure": {"cell": {"a": 5.479, "b": 9.211, "c": 11.519}, "sites": [["Pb", "4a", 0, 0.1727, 0], ["Ni", "4a", 0, 0.1665, 0.3164], ["Se", "4a", 0, 0.1693, 0.6607], ["Se", "4a", 0, 0.4864, 0.853], ["O", "4a", 0, 0.0633, 0.7814], ["O", "4a", 0, 0.35, 0.4208], ["O", "8b", 0.2286, 0.3962, 0.9266], ["O", "8b", 0.2477, 0.2791, 0.6849]], "relaxed_in": "r²SCAN+U (U = 2.4 eV on Ni)", "starting_structure": "a measured one from the Crystallography Open Database"}, "values": {"sites": {"Pb": {"Vzz_1e21_V_per_m2": 4.8, "asymmetry": 0.19}, "Ni": {"Vzz_1e21_V_per_m2": 2.04, "asymmetry": 0.03, "isotope": "61Ni", "quadrupole_coupling_size_MHz": 7.98, "highest_NQR_line_MHz": 3.99}, "Se1": {"Vzz_1e21_V_per_m2": -35.5, "asymmetry": 0.03}, "Se2": {"Vzz_1e21_V_per_m2": -35.5, "asymmetry": 0.13}, "O1": {"Vzz_1e21_V_per_m2": 13.2, "asymmetry": 0.26, "Vzz_axis": "towards a neighbouring Se", "isotope": "17O", "quadrupole_coupling_size_MHz": 8.2, "highest_NQR_line_MHz": 2.43}, "O2": {"Vzz_1e21_V_per_m2": 12.3, "asymmetry": 0.06, "Vzz_axis": "towards a neighbouring Se", "isotope": "17O", "quadrupole_coupling_size_MHz": 7.62, "highest_NQR_line_MHz": 2.29}, "O3": {"Vzz_1e21_V_per_m2": 12.9, "asymmetry": 0.15, "Vzz_axis": "towards a neighbouring Se", "isotope": "17O", "quadrupole_coupling_size_MHz": 7.99, "highest_NQR_line_MHz": 2.38}, "O4": {"Vzz_1e21_V_per_m2": 13.9, "asymmetry": 0.26, "Vzz_axis": "towards a neighbouring Se", "isotope": "17O", "quadrupole_coupling_size_MHz": 8.63, "highest_NQR_line_MHz": 2.56}}}, "ground_state": {"method": "r²SCAN+U", "program": "our DFT code", "energy_above_hull_meV_per_atom": 6, "magnetic_order": "antiferromagnetic"}, "notes_on_the_results": {"notes": ["By Löwdin's projections, O1's p orbital along the axis of Vzz holds 1.42 electrons, and the two across it 1.80 each on average; O3's p orbital along the axis of Vzz holds 1.41 electrons, and the two across it 1.78 each on average; O4's p orbital along the axis of Vzz holds 1.42 electrons, and the two across it 1.80 each on average. These counts move charge from anions to cations, so they compare only between sites with like neighbours, and to about 0.03 electron. In our tests such counts followed large changes of a gradient, but not always those of about 10%.", "The remaining notes are on the crystal's structure and ground state.", "The crystal lies 6 meV per atom above another structure of this formula, a measured one (COD 4342415) in space group Pnma.", "The ground state's band edges weren't searched for again with spin–orbit coupling, so its gap with that may be too wide."]}, "run_times": {"this_property": ["Our DFT code, r²SCAN+U single point with electric field gradients (40 atoms, 72 k-points, spin-polarised): 82 s on 16 vCPUs (AMD EPYC).", "Our DFT code, r²SCAN+U single point (40 atoms, 72 k-points, spin-polarised): 2.0 min on 16 vCPUs (AMD EPYC).", "Together these used 55 vCPU-minutes."]}}